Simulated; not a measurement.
{"formula": "Ba3AgSi2O8", "space_group": "C2/m", "property": "refractive index and optical absorption", "method": {"name": "r²SCAN by independent particles, moved to HSE06's gap, without excitons, local fields, phonons or spin–orbit coupling", "program": "dft", "known_error": "We have no test on magnets, and in our tests on 54 other crystals with direct gaps over 1.2 eV, it missed the refractive index measured below the gap by 3% on average."}, "notes": ["The onsets share the error of HSE06's gap. We have no test on such magnets, and in our tests on 44 magnetic insulators of 3d metals HSE06 missed the measured gap by 0.7 eV on average.", "The remaining notes are on the crystal's structure and ground state.", "r²SCAN can choose the wrong magnetic order, or give one to a crystal that really has none."], "caution": "Some of these results are doubtful; see the notes after them.", "structure": {"cell": {"a": 9.765, "b": 5.83, "c": 7.423, "beta": 93.25}, "sites": [["Ag", "2a", 0, 0, 0], ["Ba", "2c", 0, 0, 0.5], ["Ba", "4i", 0.3389, 0, 0.8323], ["Si", "4i", 0.3257, 0, 0.2794], ["O", "4i", 0.162, 0, 0.205], ["O", "4i", 0.3289, 0, 0.4956], ["O", "8j", 0.1015, 0.2727, 0.803]], "relaxed_in": "r²SCAN", "starting_structure": "a calculated one from the Alexandria database"}, "values": {"refractive_index_at_long_wavelengths": 2.09, "electronic_permittivity": 4.43, "refractive_index_at_589_nm": 2.28, "refractive_index_at_589_nm_by_polarisation": {"along a": 2.06, "along b": 1.9, "perpendicular to the ab plane": 2.88}, "birefringence_at_long_wavelengths": 0.439, "birefringence_at_589_nm": 0.984, "abbe_number": null, "onset_of_direct_absorption_at_1_per_μm_eV": 1.66, "onset_above_band_gap_eV": 0.11, "onset_of_direct_absorption_at_10_per_μm_eV": 1.75, "direct_absorption_at_589_nm_per_μm": 22, "efficiency_of_an_ideal_solar_cell_0.5_μm_thick_by_direct_absorption_percent": 27.6}, "ground_state": {"method": "r²SCAN", "program": "dft", "energy_above_hull_meV_per_atom": 65, "magnetic_order": "antiferromagnetic"}, "notes_on_the_results": {"notes": ["Every transition is moved up by 1.00 eV, which makes the least direct gap 1.59 eV, as in HSE06. The band gap in HSE06 is 1.54 eV, and without phonons nothing is absorbed between the two.", "The transition across r²SCAN's least direct gap is forbidden or nearly so: its Kane energy 2|p|²/m is under 0.01 eV. No transition at that point up to 3.0 eV higher has a mean Kane energy of 1 eV.", "The polarisations' onsets lie close together: their spread, from where one reaches 1 per μm to where all do, is 0.07 eV.", "Up to 9 eV, the mean ε₂, smoothed by 0.1 eV, has peaks of 4.9 at 2.1 eV, 1.9 at 3.2 eV and 0.26 at 5.6 eV.", "Light of 589 nm lies above the direct gap, so the index there is the real part of a complex one, which we haven't tested and which can change fast with the wavelength. The mean index doesn't rise from 656 nm to 486, where it is 2.23 and 1.43, so it has no Abbe number.", "The mean indices, the absorption, its onsets and the efficiency are from n and k averaged over the three principal polarisations, whose permittivities are the eigenvalues of the complex tensor. The electronic permittivity is the mean of those eigenvalues in the static limit, and so needn't be the mean index squared. At 589 nm the three polarisations have indices of 1.90, 1.99 and 2.96, and coefficients 4πk/λ of 7.8, 11 and 46 per μm. The principal polarisations aren't all linear here, so their indices differ from those of linear ones, which give the birefringence. Where the polarisations differ much, a real film or powder can be far from their mean, depending on its grains' size and orientation.", "Sunlight (AM1.5G) offers 27.5 mA/cm² above the band gap of 1.54 eV, of which a film 500 nm thick on a mirror, with no reflection at its front, absorbs 24.2. With only the radiative loss of a perfect absorber with that gap, a film's efficiency would be 27.6%. That is as uncertain as the absorption near the edge.", "The shift exceeds the gap that it corrects, so the strength of the absorption near the edge is uncertain. Where that absorption is strong, the index is uncertain too, even at long wavelengths. In a magnet one shift for all transitions is crude, and those within an ion's own shell, which colour many such crystals, are missing.", "The remaining notes are on the crystal's structure and ground state.", "The crystal's relaxation began in space group P-3m1 with 14 atoms in the primitive cell, and didn't keep that symmetry.", "Without a U, the gap in r²SCAN of a compound with moments on an open d shell can be several times too narrow."]}, "run_times": {"this_property": ["HSE06 single point with band energies (28 atoms, 18 k-points, bands at 8 k-points, spin-polarised): 52 s on 16 vCPUs (AMD EPYC).", "r²SCAN single point with independent-particle optics (28 atoms, 96 k-points, 48-point k-mesh for the optics, 223 bands, k·p interpolation between the k-points, spin-polarised): 84 s on 16 vCPUs (AMD EPYC).", "r²SCAN single point with independent-particle optics (28 atoms, 96 k-points, 1 k-point for the optics, 67 empty bands, spin-polarised): 54 s on 16 vCPUs (AMD EPYC).", "Together these used 51 vCPU-minutes."]}}